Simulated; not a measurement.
{"formula": "YMnIrSi2", "space_group": "I-4m2", "property": "electric field gradients and quadrupole couplings", "method": {"name": "r²SCAN", "program": "dft", "known_error": "These runs use the DFT code's usual PAW data, as the ground state did."}, "notes": ["The gradients are for atoms at rest. Vzz is the tensor's principal value of largest size. A coupling is the size of eQVzz/h, for the isotope's tabulated quadrupole moment Q (Stone, IAEA, INDC(NDS)-0833, 2021).", "Spin–orbit coupling is left out, which can move the gradients at and beside Ir. In our tests it moved some heavy elements' by next to nothing, and Bi's in Bi₂Se₃ by over half.", "The remaining notes are on the crystal's structure and ground state.", "r²SCAN can give a metal moments that are too large, or that the real one lacks, and can choose the wrong order."], "caution": "Some of these results are doubtful; see the notes after them.", "structure": {"cell": {"a": 3.969, "c": 10.363}, "sites": [["Y", "2a", 0, 0, 0], ["Mn", "2c", 0, 0.5, 0.25], ["Ir", "2d", 0, 0.5, 0.75], ["Si", "4e", 0, 0, 0.3844]], "relaxed_in": "r²SCAN", "starting_structure": "a calculated one from the Open Quantum Materials Database"}, "values": {"sites": {"Y": {"Vzz_1e21_V_per_m2": -2.52, "asymmetry": 0.25}, "Mn": {"Vzz_1e21_V_per_m2": -0.6, "asymmetry": 0.79, "isotope": "55Mn", "quadrupole_coupling_size_MHz": 4.82, "highest_NQR_line_MHz": 1.32}, "Ir": {"Vzz_1e21_V_per_m2": 2.4, "asymmetry": 0.24, "Vzz_axis": "at 50° to its shortest bond (to Si)", "isotope": "191Ir", "quadrupole_coupling_size_MHz": 47.4, "highest_NQR_line_MHz": 23.9}, "Si": {"Vzz_1e21_V_per_m2": -1.32, "asymmetry": 0.68}}}, "ground_state": {"method": "r²SCAN", "program": "dft", "energy_above_hull_meV_per_atom": 0, "magnetic_order": "antiferromagnetic"}, "notes_on_the_results": {"notes": ["By Löwdin's projections in the DFT code, Ir's d orbitals hold 8.13 electrons, and dxy + dx²−y² − (dxz + dyz)/2 − dz² is +0.03, with z along the axis of Vzz. These counts move charge from anions to cations, so they compare only between sites with like neighbours, and to about 0.03 electron. A positive imbalance makes Vzz more positive, but uneven p orbitals, which aren't counted, often outweigh it.", "The gradient at Ir is less sure than the known error says.", "At Y, Mn and Si, a coarser mesh of k-points may change the gradient by up to a quarter, or by 0.04 × 10²¹ V/m² where it is small.", "The gradients are those of the magnetic state, whose order, uneven filling of the orbitals or slight distortion can give a site a gradient or an asymmetry that the structure's symmetry forbids. Where it makes a site's atoms differ, the largest is given. Vzz runs from −1.32 to −1.23 at Si. An NQR line leaves out the hyperfine field of that order, which would split it."]}, "run_times": {"this_property": ["r²SCAN single point with electric field gradients (10 atoms, 2,880 k-points, spin-polarised): 2.6 min on 16 vCPUs (Intel Xeon).", "r²SCAN single point with electric field gradients on a coarser k-mesh as a check (10 atoms, 1,152 k-points, spin-polarised): 51 s on 16 vCPUs (Intel Xeon).", "r²SCAN single point (10 atoms, 675 k-points, spin-polarised): 39 s on 16 vCPUs (AMD EPYC).", "Together these used 66 vCPU-minutes."]}}